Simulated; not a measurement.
{"formula": "ScMoNi6", "space_group": "Pmm2", "property": "relaxed structure and formation energy", "method": {"name": "r²SCAN", "program": "dft", "known_error": "On alloys and other crystals with few anions or none in our tests, it missed measured formation enthalpies by 0.05 eV per atom and volumes by 1.5% on average. Its competing phases and elements may have used any of our builds. Put on one zero, their energies agreed within 0.13 meV per atom in nine of ten, but about one magnetic run in fifty ended in another state."}, "notes": ["A learned potential took the relaxation's first steps, and DFT finished it. No distortion of lower symmetry was looked for, except any that an order of spins or orbitals brings, so the crystal may be unstable against one.", "The hull is built from a list of measured and predicted phases of these elements, in the same method. Most of those were relaxed by a learned potential and then loosely by DFT, which in a few left the potential's cell as it was.", "In our tests the cohesive energies of 22 transition metals missed by 0.4 eV per atom on average, and a compound carries its elements' errors in proportion.", "The states at the Fermi level are averaged over about 0.1 eV.", "A label such as Ni1 counts that element's sites, in the structure's order.", "Our list of phases has no other structure of this formula, so none was compared."], "values": {"formation_energy_eV_per_atom": -0.204, "energy_above_hull_meV_per_atom": 24, "cohesive_energy_eV_per_atom": 4.9, "band_gap_eV": 0.0, "states_at_fermi_level_per_eV_per_atom": 0.73, "unenhanced_sommerfeld_coefficient_mJ_per_K2_per_mol_of_atoms": 1.72, "density_g_per_cm3": 8.56, "volume_Å3_per_atom": 11.96, "magnetic_order": "none", "dimensions_of_bonding": 3, "is_polar": true, "nearest_neighbours_Å": {"Ni–Ni": 2.41, "Mo–Ni": 2.53, "Sc–Ni": 2.55}, "neighbours": {"Sc": "12 Ni at 2.55 to 2.65 Å [anticuboctahedron]", "Mo": "12 Ni at 2.53 to 2.59 Å [anticuboctahedron]", "Ni1": "8 Ni (4 at 2.52, 2 at 2.54 and 2 at 2.62 Å), 2 Mo at 2.53 Å and 2 Sc at 2.55 Å [anticuboctahedron]", "Ni2": "8 Ni (2 at 2.43, 4 at 2.52 and 2 at 2.84 Å), 2 Mo at 2.56 Å and 2 Sc at 2.64 Å [anticuboctahedron]", "Ni3": "8 Ni at 2.47 to 2.63 Å, 2 Mo at 2.56 Å and 2 Sc at 2.59 and 2.65 Å [anticuboctahedron]", "Ni4": "8 Ni at 2.41 to 2.84 Å, 2 Mo at 2.54 and 2.59 Å and 2 Sc at 2.62 Å [anticuboctahedron]"}, "shortest_distances_of_other_pairs_Å": {"Sc–Mo": 3.56}, "lowest_mixture_of_other_formulas": [{"formula": "MoNi3", "space_group": "Pmmn", "share_of_atoms": 0.5, "formation_energy_eV_per_atom": -0.054, "structure_is_from": "the Materials Project"}, {"formula": "ScNi3", "space_group": "R-3m", "share_of_atoms": 0.5, "formation_energy_eV_per_atom": -0.401, "structure_is_by_analogy": true}], "energy_above_that_mixture_meV_per_atom": 24}, "structure": {"cell": {"a": 4.14, "b": 5.1, "c": 4.532}, "sites": [["Sc", "1a", 0, 0, 0], ["Mo", "1d", 0.5, 0.5, 0.3028], ["Ni", "1b", 0, 0.5, 0.9817], ["Ni", "1c", 0.5, 0, 0.3617], ["Ni", "2g", 0, 0.2577, 0.4922], ["Ni", "2h", 0.5, 0.2642, 0.8088]], "relaxed_in": "r²SCAN", "before_relaxation": {"source": "a calculated one, made by putting other elements into a structure from the Materials Project or the Crystallography Open Database and relaxing it with the learned potential PET-OMat", "space_group": "Pmm2", "cell": {"a": 4.179, "b": 5.137, "c": 4.562}, "sites": [["Sc", "1a", 0, 0, 0], ["Mo", "1d", 0.5, 0.5, 0.306], ["Ni", "1b", 0, 0.5, 0.9822], ["Ni", "1c", 0.5, 0, 0.3585], ["Ni", "2g", 0, 0.2579, 0.4914], ["Ni", "2h", 0.5, 0.2628, 0.8104]]}}, "notes_on_the_results": {"notes": ["The formation energy is relative to hcp Sc (ferromagnetic in r²SCAN, unlike the real metal; the moments lower that metal by about 40 meV per Sc atom), bcc Mo and ferromagnetic fcc Ni.", "No lower state came from starting with parallel or opposed spins."]}, "run_times": {"relaxation_and_ground_state": ["r²SCAN single point, 9 runs (8 atoms): from 9 s (384 k-points, light settings) to 42 s (896 k-points) on 4 vCPUs (AMD EPYC), summing to 3.8 min.", "r²SCAN single point, 3 runs (16 atoms, spin-polarised, light settings): from 21 s (168 k-points) to 28 s (192 k-points) on 16 vCPUs (AMD EPYC), summing to 70 s.", "r²SCAN relaxation (8 atoms, 420 k-points, 5 steps): 11 s on 16 vCPUs (AMD EPYC).", "r²SCAN single point with band energies (8 atoms, 480 k-points, bands at 360 k-points): 12 s on 16 vCPUs (AMD EPYC).", "Together these used 40 vCPU-minutes."]}}